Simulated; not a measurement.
{"formula": "Ir3Ga", "space_group": "Imm2", "property": "Mössbauer parameters", "of": {"nucleus": "193Ir"}, "method": {"name": "r²SCAN", "program": "dft", "known_error": "These runs use's own PAW data, which differ from the ground state's."}, "notes": ["Spin–orbit coupling is left out, which can move the gradients at and beside Ir. In our tests it moved some heavy elements' by next to nothing, and Bi's in Bi₂Se₃ by over half."], "values": {"sites": {"Ir1": {"isomer_shift_mm_per_s": -0.22, "quadrupole_splitting_mm_per_s": 0.42, "Vzz_1e21_V_per_m2": 2.49, "asymmetry": 0.75, "Vzz_axis": "along a (towards a neighbouring Ir)"}, "Ir2": {"isomer_shift_mm_per_s": -0.26, "quadrupole_splitting_mm_per_s": -1.19, "Vzz_1e21_V_per_m2": -7.39, "asymmetry": 0.51, "Vzz_axis": "at 79° to its shortest bond (to Ga)"}}, "mean_isomer_shift_mm_per_s": -0.25}, "structure": {"cell": {"a": 2.748, "b": 8.701, "c": 4.74}, "sites": [["Ir", "2a", 0, 0, 0], ["Ir", "4d", 0, 0.2466, 0.3381], ["Ga", "2b", 0, 0.5, 0.0022]], "relaxed_in": "r²SCAN", "starting_structure": "a calculated one from the Alexandria database"}, "ground_state": {"method": "r²SCAN", "program": "dft", "energy_above_hull_meV_per_atom": 71, "magnetic_order": "none"}, "notes_on_the_results": {"notes": ["The parameters are for atoms at rest. Velocities are for the γ ray of 73 keV. The splitting has the sign of eQVzz, for the ground level's tabulated quadrupole moment Q of +751 mb (Stone, IAEA, INDC(NDS)-0833, 2021). A site's number counts its element's sites in the structure's order.", "By Löwdin's projections in the DFT code, Ir1's d orbitals hold 7.91 electrons, and dxy + dx²−y² − (dxz + dyz)/2 − dz² is +0.08, with z along the axis of Vzz; Ir2's d orbitals hold 7.92 electrons, and dxy + dx²−y² − (dxz + dyz)/2 − dz² is +0.06, with z along the axis of Vzz. These counts move charge from anions to cations, so they compare only between sites with like neighbours, and to about 0.03 electron. A positive imbalance makes Vzz more positive, but uneven p orbitals, which aren't counted, often outweigh it.", "The isomer shift is against Ir metal, from the density at the nucleus by a straight line that is fitted to the measured shifts of 7 sites. So few sites make the known error itself unsure, and five of them are complex ions, which we calculated in salts of our own choice.", "The remaining notes are on the crystal's structure and ground state.", "Started from a learned potential's guess instead, DFT relaxes the crystal into another form, with space group Imm2 and 14.31 Å³ per atom, which is 4 meV per atom lower."]}, "run_times": {"this_property": ["r²SCAN single point with electric field gradients (4 atoms, 18,432 k-points): 95 s on 16 vCPUs (Intel Xeon).", "r²SCAN single point with electric field gradients on a coarser k-mesh as a check (4 atoms, 7,680 k-points): 2.3 min on 4 vCPUs (Intel Xeon).", "r²SCAN single point (4 atoms, 3,888 k-points): 72 s on 4 vCPUs (Intel Xeon).", "Together these used 39 vCPU-minutes."]}}